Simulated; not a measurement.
{"formula": "BaTeS3", "space_group": "Pnma", "property": "point defect", "of": {"defect": "F on S's site", "site": ["S", "8d", 0.1232, 0.514, 0.8416]}, "method": {"name": "r²SCAN+rVV10 supercell at one k-point, searched from several starting structures in PBEsol, corrected for its size, and set against HSE06's band edges", "program": "VASP 6.6.1, with our DFT code for the band edges and the permittivity, and pydefect 0.10.1 for the correction"}, "notes": ["Charges from +1 to −1 were calculated, in a supercell of 60 atoms whose images lie 10.2 Å apart. There, at one mean-value k-point, away from Γ, VASP relaxed twelve defect structures with PBEsol, and then, with r²SCAN+rVV10, the best at each charge that the defect held. A relaxation stops, often at its first step in the second functional, once it is predicted to gain under 4 meV more in the first or 8 meV in the second, and that gain is counted. One that runs out of steps may have up to 50 meV left. The size correction (after Kumagai and Oba) uses a static permittivity of 11.0 to 17.4 by axis. Of two sites it is on the one that is lowest at a charge of +1, by 0.04 eV in PBEsol. Its other charges were started only there, and on another site its levels may differ.", "The remaining notes are on the crystal's structure and ground state.", "The gap in r²SCAN+rVV10 is typically 20 to 30% too narrow, by our tests."], "structure": {"cell": {"a": 7.435, "b": 6.912, "c": 10.981}, "sites": [["Ba", "4c", 0.245, 0.25, 0.0869], ["Te", "4c", 0.4767, 0.25, 0.7552], ["S", "4c", 0.1309, 0.25, 0.5556], ["S", "8d", 0.1232, 0.514, 0.8416]], "relaxed_in": "r²SCAN+rVV10", "starting_structure": "a calculated one from the Materials Project"}, "values": {"host_band_gap_eV": 2.68, "stable_charges": [1, -1], "transition_levels": [{"charges": "+1/-1", "above_valence_band_eV": 1.25, "below_conduction_band_eV": 1.43}], "formation_energy_with_fermi_level_at_valence_band_top_eV": {"+1": 0.14, "0": 1.55, "-1": 2.64}, "formation_energy_with_fermi_level_in_mid_gap_eV": 1.3, "growth_for_these_energies": {"favours_the_defect": "most", "chemical_potentials_from_elements_at_0_K_eV": {"F": -3.61, "S": 0.0}, "in_equilibrium_with": ["elemental S", "elemental Te", "solid BaF₂ from the Materials Project"]}, "capture_of_a_carrier": {"charge_before": 0, "captures": "hole", "zero_phonon_line_eV": 1.41, "relaxation_energy_eV": 1.33, "mean_phonon_energy_meV": null, "huang_rhys_factor": null, "classical_barrier_to_nonradiative_capture_eV": null, "emission_peak_if_radiative_eV": null, "emission_width_at_300_K_eV": null}}, "ground_state": {"method": "r²SCAN+rVV10", "program": "our DFT code", "energy_above_hull_meV_per_atom": 0, "magnetic_order": "none"}, "notes_on_the_results": {"notes": ["Aligned by the mean electrostatic potential, HSE06's valence-band top lies 0.33 eV below r²SCAN+rVV10's, and its conduction-band bottom 0.25 eV above r²SCAN+rVV10's, whose gap is 2.10 eV with the supercell's settings. These values leave out spin–orbit coupling, which narrows the ground state's gap by 0.03 eV. Unless it is said below, a deep level stays put while those edges move, so its depth changes by that edge's shift.", "The level (+1/−1) takes more than one electron at once (negative U), and there the charge 0 lies 0.16 eV higher.", "At a charge of +1, it has 2 Te at 2.37 to 3.52 Å and 2 Ba at 2.75 to 2.82 Å, where S had 2 Te at 2.38 to 3.34 Å and 3 Ba at 3.28 to 3.38 Å (of which 1 Ba is now 4.27 Å away), and lies 0.7 Å off the site. At a charge of −1, it has 1 Te at 2.53 Å, 2 Ba at 2.60 to 2.70 Å and 2 S at 2.90 to 2.97 Å, where S had 2 Te at 2.38 to 3.34 Å and 3 Ba at 3.28 to 3.38 Å (of which 2 Ba are now 4.19 to 5.10 Å away and 1 Te is now 3.94 Å away), and lies 2.3 Å off the site.", "At a charge of 0 the defect can capture a hole from the valence-band top, which frees 1.41 eV. The atoms then rearrange, by 17.5 amu^½ Å in mass-weighted distance, and give 1.33 eV to phonons, so the emission peaks at 0.07 eV. Of that relaxation, 0.11 eV is the correction for the cell's size, mostly for the ions' polarisation beyond it. The motion and its forces are only those within the cell. An atom moves by 1.5 Å or more, so that distance is too long if a like site lies nearer. By the forces that set off that motion, the phonons' mean energy is 6 meV, and so the Huang–Rhys factor is 211. That makes the band 0.22 eV wide at half its height in the cold, and 0.62 eV at 300 K. The two states' parabolas cross 0.00 eV up, which is the classical barrier to capture without light. Any error in HSE06's gap passes into these energies. This capture is at the level (+1/0), 1.41 eV above the valence-band top and 1.27 eV below the conduction-band bottom. That isn't among the levels above, since the state at a charge of 0 misses being stable by 0.16 eV where it comes nearest. In that state, with one unpaired electron and 50% of the atoms' spin on one Te, it has 1 Te at 2.52 Å, 2 Ba at 2.60 to 2.75 Å and 2 S at 2.92 to 3.00 Å, where S had 2 Te at 2.38 to 3.34 Å and 3 Ba at 3.28 to 3.38 Å (of which 2 Ba are now 4.26 to 5.11 Å away and 1 Te is now 3.90 Å away), and lies 2.2 Å off the site. One pair of parabolas doesn't describe so long a move, so the phonons' energy, the Huang–Rhys factor and the barrier can't be trusted. By these energies so much of what the capture frees goes to phonons that it would hardly give light, so its peak and width are only for information. In our tests in GaN, this method's emission peaks were 0.15 to 0.9 eV too low.", "F₂ is taken as no richer than at 1000 K and 1 bar, and all else is at 0 K. With the Fermi level less than 0.04 eV below the conduction-band bottom its energy is below zero, so it would form until it had pushed the Fermi level back.", "At a charge of −1 it has moved so far that it is really an interstitial beside a vacancy. Only the nearest neighbours are listed, so longer bonds may be left out. HSE06 often makes so wide a gap too narrow, by a few tenths of an eV or, in the widest, by over 2 eV, so levels may lie further from one edge or both than is given, and one just inside the true gap may be missed. The edges' error also passes into the formation energies of charged states, and of those with a shallow or localised carrier."], "on_the_method": {"known_error": "Twenty donors' levels were 0.15 eV from measured ones on average, but the seven deeper than 0.1 eV were 0.4 off and the worst 1.4; formation energies were 0.5 eV off for Schottky and Frenkel pairs, nearly all in halides, and a like calculation of neutral oxygen vacancies was 0.8 eV off."}}, "run_times": {"this_property": ["Our DFT code, r²SCAN single point, 2 runs (20 atoms): 11 s (24 k-points) and 19 s (72 k-points) on 4 vCPUs (AMD EPYC).", "Our DFT code, r²SCAN single point with band energies, 2 runs (20 atoms, 24 k-points): 7 s (bands at 16 k-points) and 10 s (bands at 44 k-points) on 16 vCPUs (AMD EPYC).", "Our DFT code, r²SCAN single point with band energies (20 atoms, 24 k-points, bands at 14 k-points): 16 s on 4 vCPUs (AMD EPYC).", "Our DFT code, HSE06 single point with band energies (20 atoms, 24 k-points, bands at 3 k-points): 2.4 min on 32 vCPUs (AMD EPYC).", "Our DFT code, r²SCAN single point with band energies (20 atoms, 54 k-points, bands at 4 k-points): 27 s on 4 vCPUs (AMD EPYC).", "Our DFT code, r²SCAN DFPT Γ-point phonons, permittivity and Born charges with their ground state (20 atoms, 36 k-points, 75-point k-mesh for the density and further k-points of its own for the field's response): 2.1 min on 16 vCPUs (AMD EPYC).", "Our DFT code, r²SCAN DFPT Γ-point phonons with their ground state (20 atoms, 96 k-points): 2.2 min on 16 vCPUs (AMD EPYC).", "pydefect, finite-size charge corrections, 13 runs: 2 s each on 4 vCPUs (Intel Xeon), summing to 26 s.", "Its runs, timed or not, include those on the perfect crystal, and any on an element, but not those behind its hull of competing phases."]}}